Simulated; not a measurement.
{"material": "amorphous SiO₂/largely crystalline HfO₂ with an oxide layer of 75% Ta and 25% Y", "family": "dipole layers between amorphous silica and largely crystalline hafnia", "design": {"dopant": "Ta", "codopant": "Y", "share": 25}, "added_cations_1e14_per_cm2": {"Ta": 5.44, "Y": 1.81}, "method": "Learned potentials made this structure. NEP89 quenched the two films, and PET-MAD relaxed them, and then, with every mass set to 25 u, melted the middle of the stack at 5000 K, held it at 3200 K for 4.5 ps, cooled it to 1400 K in 9 ps and then to 100 K, and relaxed it. r²SCAN at 500 eV (PAW, Γ point, dipole correction) then relaxed it for up to 12 steps, towards 0.12 eV/Å. Atoms tagged 0 stayed where the potentials put them, and those tagged 2 moved as one body. The undoped stacks' and crystalline oxides' values were calculated beforehand in the DFT code, with the same PAW files. A threshold shift is the vacuum step of a blank, which is the same stack with a layer of HfO₂, less this stack's.", "check_against_measurements": "This method missed its check: for six elements, differences between mean shifts were 0.32 V off, where 0.25 was allowed and predicting no change gives 0.44. That supports a large change's direction, and not its size. The other quantities are unchecked. Measured with Y alone, in other stacks: −0.14 V for 0.1 nm of its oxide, and −0.22 V for 0.7 nm (Zheng et al., IEEE Transactions on Electron Devices, 2022).", "limits": "There is no silicon channel, gate metal or fixed charge, and the layer was put at the interface by hand. The potentials have no explicit long-range electrostatics. PET-MAD's energies favour large dipoles more than r²SCAN's do, so it probably exaggerates differences between layers. The slab's free faces can set its gap. The melt's height is fixed by an assumed volume for each oxide, which the added thickness mostly repeats.", "note": "This is one small glass. Its step scatters from glass to glass by 0.6 to 1.2 V, depending on the layer, so only the mean of many is a prediction. A state's shares are as the DFT code divides it among the atoms, and another division would give other shares.", "zero_of_the_shifts": "The blank only adds HfO₂ to HfO₂, which should shift nothing, yet its vacuum step lies 0.26 ± 0.05 V from that of the stack with no layer, for an unknown cause. So the zero of these shifts is unsure by about that much, and those from the blank were mostly more negative than the measured ones. This layer's mean shift is negative from the blank and positive from the stack with no layer, so the calculation doesn't show which way it moves a threshold.", "threshold_shift_of_all_cells_V": {"mean": -0.207, "standard_error": 0.069, "cells": 126, "mean_from_the_stack_with_no_layer": 0.056}, "r2SCAN": {"vacuum_step_hafnia_less_silica_eV": -1.625, "slab_gap_eV": 3.936, "highest_filled_state_shares": {"O": 0.96, "Si": 0.01, "Hf": 0.03, "Y": 0.0, "Ta": 0.0}, "lowest_empty_state_shares": {"O": 0.35, "Si": 0.0, "Hf": 0.17, "Y": 0.0, "Ta": 0.48}, "threshold_shift_V": 1.078, "largest_force_left_eV_per_angstrom": 0.494, "dopants": {"Ta": {"effective_coordination_number": 5.04, "oxygen_bond_angstrom": 1.935, "share_of_its_oxygens_on_Si": 0.34, "share_of_its_oxygens_on_Hf": 0.55}, "Y": {"effective_coordination_number": 6.46, "oxygen_bond_angstrom": 2.304, "share_of_its_oxygens_on_Si": 0.43, "share_of_its_oxygens_on_Hf": 0.71}}, "Si_O_Si_bridges": 41, "oxygens_on_one_Si": 15, "O_O_bonds": 0}, "structure_from_the_learned_potentials": {"cell_angstrom": [10.5, 10.5, 30.0], "elements": "O O Si Si O O O O O Si O O O Si Si Si O O Si O Si O O Si O Si O Si O O O O O O O Si Si O Si O Si Si Si O O O Si Si O Si O O O O Si O O Si O O O O O O Si O O O O O Si O Hf O O O O Hf Hf Hf O O O O O Hf O Hf O Hf O O O O Hf Hf O O Hf O O O Hf Hf Hf O O O O Hf O O Hf O O Hf Hf O O O O O O O O Hf O Hf O O O O Hf O O O Hf Hf O Hf O O Hf O Y O O O Ta O O O Ta O O Y O O Ta O Ta O O Ta O O O O O Ta", "tags": "01011100010100111110101100111011011000000010000101000001101110110101001122121222111121212111222212121112122211222112112212211112111212212221121211111111111111111111111111", "positions_angstrom": [[4.548, 9.423, 6.476], [9.991, 3.687, 9.369], [1.286, 8.733, 9.085], [0.992, 3.098, 9.604], [1.587, 0.746, 12.535], [3.583, 1.871, 11.151], [8.358, 1.677, 8.646], [8.595, 7.397, 7.94], [8.01, 4.345, 7.751], [3.604, 5.118, 9.827], [7.079, 8.586, 5.986], [2.158, 4.311, 9.48], [4.397, 6.359, 8.863], [4.321, 5.8, 7.366], [5.34, 8.851, 12.743], [3.998, 10.148, 15.118], [8.867, 8.682, 10.368], [7.693, 4.866, 12.427], [8.806, 5.92, 11.932], [0.946, 1.65, 8.628], [9.34, 7.383, 9.411], [2.76, 8.645, 8.398], [5.918, 1.468, 9.886], [2.269, 2.175, 12.112], [8.089, 6.135, 5.76], [7.242, 4.876, 6.407], [6.707, 9.243, 11.991], [4.517, 2.323, 9.908], [7.329, 0.742, 14.362], [6.336, 0.711, 5.504], [5.136, 7.262, 12.758], [3.379, 5.888, 11.228], [6.229, 2.314, 7.544], [2.661, 4.905, 17.436], [2.882, 6.229, 13.73], [0.662, 1.818, 7.017], [0.393, 9.435, 6.41], [3.767, 2.085, 8.478], [6.037, 2.273, 5.946], [2.039, 2.406, 6.442], [8.977, 3.139, 8.215], [6.831, 1.205, 8.544], [8.691, 10.342, 14.404], [0.237, 0.528, 6.111], [6.647, 10.227, 7.923], [4.456, 2.57, 5.805], [3.451, 2.866, 7.061], [8.284, 8.814, 11.901], [1.895, 8.942, 5.968], [4.087, 6.022, 12.682], [9.952, 2.892, 6.932], [6.951, 3.549, 5.434], [3.434, 4.455, 7.343], [9.718, 8.455, 5.817], [8.378, 7.651, 6.352], [4.731, 3.944, 9.992], [2.6, 2.978, 13.426], [3.227, 8.516, 6.824], [9.055, 9.86, 12.881], [6.651, 3.132, 14.131], [1.096, 2.742, 11.159], [3.613, 6.975, 6.496], [5.064, 4.769, 12.957], [5.298, 9.336, 14.359], [6.135, 9.835, 6.426], [8.87, 6.104, 10.317], [0.512, 7.299, 9.262], [10.27, 5.553, 12.564], [0.296, 9.447, 8.023], [5.799, 5.492, 6.8], [6.558, 4.62, 13.556], [1.565, 9.448, 10.492], [1.508, 10.483, 23.036], [5.343, 8.737, 22.557], [9.269, 3.182, 20.369], [0.14, 10.487, 24.509], [9.074, 1.828, 18.171], [9.345, 1.733, 24.136], [1.508, 6.983, 23.035], [9.345, 8.732, 24.139], [1.342, 3.394, 20.908], [6.497, 3.58, 20.946], [4.112, 3.442, 20.178], [6.502, 6.822, 20.812], [5.388, 6.986, 24.515], [8.056, 3.637, 18.714], [8.2, 10.483, 24.564], [2.986, 6.869, 17.997], [2.62, 1.733, 22.752], [10.413, 5.019, 20.545], [3.527, 2.226, 17.668], [9.188, 4.658, 17.201], [0.141, 6.986, 24.509], [8.2, 3.484, 24.563], [4.093, 8.732, 24.14], [6.757, 6.983, 23.041], [0.9, 6.828, 17.32], [0.093, 5.239, 22.552], [0.061, 1.134, 16.808], [7.868, 1.734, 22.753], [4.83, 6.818, 16.98], [9.395, 10.42, 20.11], [7.73, 0.307, 18.97], [1.508, 3.483, 23.035], [2.936, 0.248, 18.111], [8.199, 6.982, 24.566], [5.388, 10.485, 24.514], [7.869, 5.234, 22.752], [4.152, 9.655, 16.683], [5.27, 5.224, 20.463], [7.871, 8.733, 22.753], [5.389, 3.485, 24.515], [4.092, 5.233, 24.141], [6.614, 2.07, 19.009], [1.348, 1.533, 18.871], [4.093, 1.732, 24.142], [7.633, 7.112, 19.153], [0.786, 4.571, 18.85], [0.094, 8.738, 22.552], [5.342, 5.238, 22.558], [10.038, 9.803, 17.434], [0.14, 3.485, 24.507], [2.948, 3.484, 24.563], [4.644, 4.212, 15.855], [0.93, 6.906, 20.827], [0.035, 1.578, 20.442], [9.481, 7.886, 19.049], [6.757, 10.482, 23.042], [3.687, 6.174, 19.643], [6.382, 5.185, 18.587], [8.351, 9.074, 15.402], [2.948, 10.483, 24.564], [9.648, 8.011, 16.789], [0.093, 1.738, 22.55], [2.621, 8.734, 22.749], [1.312, 10.46, 20.963], [9.344, 5.233, 24.137], [6.756, 3.484, 23.041], [5.342, 1.739, 22.557], [2.506, 3.36, 18.949], [1.094, 4.969, 15.088], [2.947, 6.983, 24.562], [0.496, 8.767, 20.173], [2.62, 5.234, 22.751], [2.823, 2.992, 15.549], [6.752, 5.638, 14.864], [8.674, 5.442, 19.696], [10.426, 7.366, 15.007], [6.382, 1.854, 15.553], [6.806, 0.541, 16.902], [2.776, 9.668, 14.24], [2.167, 8.802, 18.788], [0.927, 6.415, 13.784], [1.204, 8.023, 12.731], [8.399, 7.35, 12.575], [6.361, 8.788, 16.486], [7.759, 7.086, 17.08], [1.948, 0.616, 16.389], [5.952, 5.202, 16.543], [9.81, 0.815, 15.021], [2.213, 9.533, 12.301], [4.083, 9.474, 11.937], [0.885, 3.028, 16.688], [0.496, 4.912, 16.921], [4.121, 0.712, 19.743], [6.681, 0.359, 20.814], [6.897, 9.005, 18.645], [6.906, 3.368, 16.766], [4.545, 1.247, 15.141], [5.417, 1.814, 20.488]]}, "structure_after_r2SCAN": {"cell_angstrom": [10.5, 10.5, 30.0], "elements": "O O Si Si O O O O O Si O O O Si Si Si O O Si O Si O O Si O Si O Si O O O O O O O Si Si O Si O Si Si Si O O O Si Si O Si O O O O Si O O Si O O O O O O Si O O O O O Si O Hf O O O O Hf Hf Hf O O O O O Hf O Hf O Hf O O O O Hf Hf O O Hf O O O Hf Hf Hf O O O O Hf O O Hf O O Hf Hf O O O O O O O O Hf O Hf O O O O Hf O O O Hf Hf O Hf O O Hf O Y O O O Ta O O O Ta O O Y O O Ta O Ta O O Ta O O O O O Ta", "tags": "01011100010100111110101100111011011000000010000101000001101110110101001122121222111121212111222212121112122211222112112212211112111212212221121211111111111111111111111111", "positions_angstrom": [[4.548, 9.423, 6.476], [9.994, 3.63, 9.4], [1.286, 8.733, 9.085], [0.995, 3.036, 9.638], [1.83, 0.594, 12.663], [3.64, 1.788, 11.115], [8.358, 1.677, 8.646], [8.595, 7.397, 7.94], [8.01, 4.345, 7.751], [3.614, 5.069, 9.802], [7.079, 8.586, 5.986], [2.158, 4.25, 9.505], [4.397, 6.359, 8.863], [4.321, 5.8, 7.366], [5.39, 8.615, 12.756], [3.895, 9.87, 15.205], [8.852, 8.508, 10.35], [7.802, 4.432, 12.114], [8.848, 5.602, 11.714], [0.946, 1.65, 8.628], [9.355, 7.284, 9.368], [2.76, 8.645, 8.398], [5.943, 1.458, 9.887], [2.35, 2.038, 12.101], [8.089, 6.135, 5.76], [7.242, 4.876, 6.407], [6.789, 9.005, 12.054], [4.544, 2.299, 9.89], [7.741, 0.411, 14.243], [6.336, 0.711, 5.504], [5.188, 7.019, 12.767], [3.402, 5.759, 11.242], [6.229, 2.314, 7.544], [2.882, 4.353, 16.864], [2.982, 5.849, 13.762], [0.662, 1.818, 7.017], [0.393, 9.435, 6.41], [3.767, 2.085, 8.478], [6.037, 2.273, 5.946], [2.039, 2.406, 6.442], [8.977, 3.139, 8.215], [6.831, 1.205, 8.544], [9.013, 9.914, 14.324], [0.237, 0.528, 6.111], [6.647, 10.227, 7.923], [4.456, 2.57, 5.805], [3.451, 2.866, 7.061], [8.313, 8.48, 11.88], [1.895, 8.942, 5.968], [4.179, 5.762, 12.666], [9.952, 2.892, 6.932], [6.951, 3.549, 5.434], [3.434, 4.455, 7.343], [9.718, 8.455, 5.817], [8.378, 7.651, 6.352], [4.765, 3.917, 9.943], [2.728, 2.92, 13.357], [3.227, 8.516, 6.824], [9.284, 9.372, 12.826], [6.664, 2.634, 13.784], [1.136, 2.556, 11.161], [3.613, 6.975, 6.496], [5.18, 4.507, 12.805], [5.369, 9.046, 14.349], [6.135, 9.835, 6.426], [8.872, 5.933, 10.128], [0.512, 7.299, 9.262], [10.362, 5.323, 12.243], [0.296, 9.447, 8.023], [5.799, 5.492, 6.8], [6.694, 4.155, 13.273], [1.59, 9.481, 10.47], [1.908, 9.897, 22.73], [5.743, 8.152, 22.251], [9.686, 2.594, 20.007], [0.54, 9.901, 24.203], [9.4, 1.196, 17.798], [9.745, 1.147, 23.831], [1.907, 6.398, 22.729], [9.745, 8.146, 23.833], [1.727, 2.84, 20.604], [6.934, 3.025, 20.628], [4.484, 2.775, 20.144], [6.772, 6.254, 20.494], [5.788, 6.4, 24.209], [8.39, 3.08, 18.484], [8.6, 9.897, 24.259], [3.247, 6.237, 17.643], [3.02, 1.147, 22.447], [10.772, 4.477, 20.239], [3.908, 1.771, 17.636], [9.489, 4.112, 17.076], [0.541, 6.4, 24.204], [8.6, 2.898, 24.258], [4.492, 8.146, 23.834], [7.157, 6.398, 22.736], [1.208, 6.307, 16.957], [0.493, 4.653, 22.246], [0.503, 0.62, 16.607], [8.268, 1.148, 22.447], [5.13, 6.298, 16.771], [9.771, 9.875, 19.78], [8.046, -0.243, 18.685], [1.908, 2.898, 22.73], [3.258, -0.291, 18.086], [8.599, 6.397, 24.26], [5.788, 9.899, 24.208], [8.269, 4.648, 22.446], [4.375, 9.17, 16.656], [5.649, 4.586, 20.18], [8.271, 8.147, 22.447], [5.789, 2.899, 24.21], [4.492, 4.647, 23.836], [6.935, 1.517, 18.725], [1.667, 1.052, 18.527], [4.493, 1.146, 23.836], [7.952, 6.533, 18.846], [1.205, 4.154, 18.567], [0.493, 8.152, 22.247], [5.742, 4.652, 22.252], [10.833, 9.195, 17.224], [0.54, 2.899, 24.202], [3.347, 2.898, 24.258], [5.087, 3.706, 15.746], [1.287, 6.344, 20.522], [0.43, 0.999, 20.144], [9.798, 7.329, 18.73], [7.157, 9.896, 22.736], [3.889, 5.08, 19.156], [6.742, 4.605, 18.354], [8.626, 8.723, 15.403], [3.348, 9.897, 24.258], [10.002, 7.561, 16.54], [0.493, 1.152, 22.245], [3.021, 8.148, 22.443], [1.736, 9.882, 20.594], [9.744, 4.647, 23.832], [7.156, 2.898, 22.736], [5.741, 1.153, 22.252], [2.962, 3.046, 18.775], [0.755, 4.668, 14.738], [3.347, 6.397, 24.257], [0.858, 8.186, 19.818], [3.02, 4.648, 22.445], [3.235, 2.56, 15.389], [7.081, 5.119, 14.577], [8.995, 4.907, 19.515], [10.698, 7.214, 14.698], [6.64, 1.432, 15.355], [6.954, 0.05, 16.684], [2.903, 9.154, 14.137], [2.587, 8.113, 18.582], [1.061, 6.139, 13.476], [1.444, 7.693, 12.405], [8.346, 6.964, 12.449], [6.52, 8.329, 16.244], [7.969, 6.484, 16.795], [2.578, 0.188, 16.07], [6.416, 4.752, 16.314], [10.26, 0.257, 14.856], [2.344, 9.344, 12.252], [4.194, 9.257, 11.851], [1.178, 2.505, 16.27], [0.755, 4.356, 16.572], [4.536, 0.016, 19.559], [7.09, -0.202, 20.536], [7.279, 8.454, 18.366], [7.347, 2.876, 16.48], [4.774, 0.848, 15.012], [5.782, 1.24, 20.213]]}, "run_times": ["melt and quench of 2 cells with the learned potential PET-MAD, 64 runs (170 atoms): 2,291 to 6,774 s each on 4 vCPUs (AMD EPYC, Intel Xeon).", "r²SCAN relaxation, 128 runs (170 atoms): 118 to 1,296 s each on 16 vCPUs (AMD EPYC, Intel Xeon).", "HSE06 single point, 4 runs (170 atoms): 442 to 1,157 s each on 16 vCPUs (AMD EPYC)."]}